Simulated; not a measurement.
{"formula": "K2AgSbCl8", "space_group": "P-1", "property": "point defect", "of": {"defect": "K vacancy"}, "method": {"name": "r²SCAN+rVV10 supercell at one k-point, searched from several starting structures in PBEsol, corrected for its size, and set against HSE06's band edges", "program": "VASP 6.6.1, with our DFT code for the band edges and the permittivity, and pydefect 0.10.1 for the correction"}, "notes": ["Charges from +1 to −1 were calculated, in a supercell of 48 atoms whose images lie 10.8 Å apart. There, at one mean-value k-point, away from Γ, VASP relaxed six defect structures with PBEsol, and then, with r²SCAN+rVV10, the best at each charge that the defect held. A relaxation stops, often at its first step in the second functional, once it is predicted to gain under 4 meV more in the first or 8 meV in the second, and that gain is counted. One that runs out of steps may have up to 50 meV left. The size correction (after Kumagai and Oba) uses a static permittivity of 4.4 to 7.3 by axis.", "The remaining notes are on the crystal's structure and ground state.", "r²SCAN+rVV10 puts Cu's and Ag's filled d levels too high, so such a compound's gap is typically 1 to 2 eV too narrow, and can close."], "caution": "Some of these results are doubtful; see the notes after them.", "values": {"stable_charges": null, "transition_levels": null, "formation_energy_with_fermi_level_at_valence_band_top_eV": null, "formation_energy_with_fermi_level_in_mid_gap_eV": null}, "structure": {"cell": {"a": 6.087, "b": 6.994, "c": 8.504, "alpha": 73.61, "beta": 74.49, "gamma": 76.38}, "sites": [["K", "2i", 0.3763, 0.4187, 0.8267], ["Ag", "1a", 0, 0, 0], ["Sb", "1f", 0.5, 0, 0.5], ["Cl", "2i", 0.1334, 0.651, 0.1023], ["Cl", "2i", 0.1661, 0.8491, 0.634], ["Cl", "2i", 0.2735, 0.3291, 0.4999], ["Cl", "2i", 0.4304, 0.0263, 0.2261]], "relaxed_in": "r²SCAN+rVV10", "starting_structure": "a calculated one from the Alexandria database"}, "ground_state": {"method": "r²SCAN+rVV10", "program": "our DFT code", "energy_above_hull_meV_per_atom": 33, "magnetic_order": "none"}, "notes_on_the_results": {"notes": ["The band edges are HSE06's, by our DFT code, 2.1 eV apart. Aligned by the mean electrostatic potential, HSE06's valence-band top lies 0.65 eV below r²SCAN+rVV10's, and its conduction-band bottom 0.31 eV above r²SCAN+rVV10's, whose gap is 1.12 eV with the supercell's settings. These values leave out spin–orbit coupling, which narrows the ground state's gap by 0.02 eV. Unless it is said below, a deep level stays put while those edges move, so its depth changes by that edge's shift.", "The defect's levels aren't settled, since at a charge of +1 the whole cell rearranged. Started from the same rearrangement, the perfect supercell gains nothing that matters in PBEsol, so the rearrangement is the defect's own, and reaches too far for this cell.", "The study goes on without counting those runs of the defect, so none of the numbers below is settled. That leaves no calculated state at a charge of +1, though one there may be stable. It may lie far lower, so any formation energy below may be far too high, and any charge beyond those that were calculated is a guess. As the Fermi level rises through the gap, the defect's charge goes from 0 to −1. (0/−1) lies 1.29 eV above the valence-band top and 0.79 eV below the conduction-band bottom: its hole traps itself on a single Ag (one with 2 Cl neighbours). That comes from the closed shell's own orbital, counted from the band edge, which avoids the self-interaction that spreads such a carrier. This level moves with that edge, so HSE06's shift is no part of its depth.", "At a charge of −1, its 8 nearest Cl (at first 3.08 to 3.75 Å away) move by up to 0.1 Å outwards and 0.2 Å inwards. At a charge of 0 the defect has the trapped hole. 65% of its orbital is on one Ag, with 30% in all on three Cl nearby. The Ag's 2 bonds to Cl, of 2.37 Å, shorten by 0.03 Å. The angle between those two bonds closes from 175° to 162°.", "Formation energy, not settled: 0.83 eV with the Fermi level in mid-gap (0.83 eV at the valence-band top and 0.03 eV at the conduction-band bottom), with a chemical potential, counted from the element at 0 K, of −3.88 eV for K, in equilibrium with solid KCl from the Materials Project, solid KSbCl₆ from the Materials Project and solid K₂SbCl₅ from the Materials Project. By these energies the crystal can't form from Cl₂ at 1000 K and 1 bar (−1.20 eV for Cl), so, of the growths that its competing phases allow, the one that needs the least of that gas is taken, whether or not it is the best. These energies put the crystal 33 meV per atom above its competing phases of other formulas, so it is taken as level with them, which narrows the chemical potentials' range or fixes them.", "At a charge of 0 the defect can capture an electron from the conduction-band bottom, which frees 0.79 eV. Its luminescence isn't settled, since its levels aren't, so these numbers are only for information. The atoms then move, by 6.4 amu^½ Å in mass-weighted distance, and give 0.57 eV to phonons, so the emission peaks at 0.22 eV. Of that relaxation, 0.25 eV is the correction for the cell's size, mostly for the ions' polarisation beyond it. The motion and its forces are only those within the cell. By the forces that set off that motion, the phonons' mean energy is 24 meV, and so the Huang–Rhys factor is 24. That makes the band 0.27 eV wide at half its height in the cold, and 0.42 eV at 300 K. The two states' parabolas cross 0.02 eV up, which is the classical barrier to capture without light. Any error in HSE06's gap passes into these energies.", "At a charge of +1 at least one starting structure didn't settle, or rearranged the whole cell, and is left out.", "These further numbers aren't settled. A state at a charge of +1 isn't counted, since the whole cell rearranged. If it is counted, then by r²SCAN+rVV10's own states, at +1, 0 and −1, without the trapped one, the uncounted state at a charge of +1 misses being stable by 0.44 eV. A carrier in a wide orbital is counted from its band edge there, and moves with it from r²SCAN to HSE06. The energy of so spread a hole depends on the cell. At its one k-point, the perfect crystal's highest filled level lies 0.03 eV below the valence-band top."], "on_the_method": {"known_error": "This sort of defect wasn't checked systematically, but donors' levels deeper than 0.1 eV were 0.4 eV from measured ones on average, and anion vacancies' 0.6 eV; formation energies were 0.5 eV off for Schottky and Frenkel pairs, nearly all in halides, and a like calculation of neutral oxygen vacancies was 0.8 eV off."}}, "run_times": {"this_property": ["Our DFT code, r²SCAN single point (12 atoms, 36 k-points): 10 s on 4 vCPUs (Intel Xeon).", "Our DFT code, r²SCAN single point (12 atoms, 120 k-points): 15 s on 16 vCPUs (Intel Xeon).", "Our DFT code, r²SCAN single point with band energies, 2 runs (12 atoms, 36 k-points): 6 s (bands at 117 k-points) and 17 s (bands at 61 k-points) on 16 vCPUs.", "Our DFT code, r²SCAN single point with band energies, 2 runs (12 atoms): 14 s (36 k-points, bands at 15 k-points) and 22 s (60 k-points, bands at 4 k-points) on 4 vCPUs (Intel Xeon).", "Our DFT code, HSE06 single point with band energies (12 atoms, 60 k-points, bands at 4 k-points): 3.0 min on 32 vCPUs (Intel Xeon).", "Our DFT code, r²SCAN DFPT Γ-point phonons, permittivity and Born charges with their ground state (12 atoms, 75 k-points, further k-points of its own for the field's response): 2.2 min on 16 vCPUs (Intel Xeon).", "pydefect, finite-size charge corrections, 18 runs: 2 to 5 s each on 4 vCPUs (AMD EPYC), summing to 55 s.", "Its runs, timed or not, include those on the perfect crystal, and any on an element, but not those behind its hull of competing phases."]}}